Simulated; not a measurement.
{"formula": "MoSe2", "space_group": "P6_3/mmc", "property": "the elastic constants, and the bulk, shear and Young's moduli", "method": {"name": "small strains, starting from the crystal as relaxed in r²SCAN+rVV10", "program": "our DFT code", "run_in": "r²SCAN+rVV10", "as_run": ["Our DFT code strained the relaxed crystal, in r²SCAN+rVV10."], "by_quantity": ["bulk modulus: r²SCAN+rVV10, Hill's mean"], "in_general": "The cell is strained slightly along each independent direction, its atoms are relaxed, and the elastic constants are read from the stresses, in the ground state's own method and magnetic order. The moduli are Hill's means for a dense polycrystal at 0 K. They say how a perfect crystal gives at first, and nothing of when it yields or breaks. Our DFT code, VASP or ABINIT gives the forces and stresses, and our own scripts fit the constants to them. Outside our DFT code they also relax the atoms, and they correct VASP's stress for its cutoff."}, "notes": ["Our DFT code strained the relaxed crystal, in r²SCAN+rVV10."], "caution": "Some of these results are doubtful; see the notes after them.", "values": {"bulk_modulus_in_GPa": 50, "shear_modulus_in_GPa": 35, "Young's_modulus_in_GPa": 85}, "structure": {"cell": {"a": 3.305, "c": 13.092}, "sites": [["Mo", "2c", "1/3", "2/3", 0.25], ["Se", "4f", "1/3", "2/3", 0.6234]], "relaxed_in": "r²SCAN+rVV10", "starting_structure": "a calculated one from the Materials Project"}, "notes_on_the_results": {"notes": ["Elastic constants in GPa (atoms relaxed under strains of about 1%, x along a and y in the plane of a and b): C₁₁ = 185, C₁₂ = 46.0, C₁₃ = 11.4, C₃₃ = 48.0, C₄₄ = 15.5.", "A polycrystal, by Hill's mean: bulk modulus 50.2 GPa, shear modulus 34.8 GPa, Young's modulus 84.7 GPa, Poisson's ratio 0.22. The crystal is so anisotropic that the mean is only a rough guide, since Reuss's and Voigt's bounds put the bulk modulus between 38.5 and 61.8 GPa and the shear modulus between 26.1 and 43.5 GPa."]}, "run_times": {"this_calculation": ["Our DFT code, r²SCAN+rVV10 relaxation in a fixed cell for the elastic constants, 5 runs (6 atoms, 588 k-points): from 7 s (1 step) to 85 s (4 steps) on 16 vCPUs (Intel Xeon), summing to 3.7 min.", "Our DFT code, r²SCAN+rVV10 single point for the elastic constants (6 atoms, 588 k-points): 8 s on 4 vCPUs (AMD EPYC).", "Together these used 60 vCPU-minutes."]}}